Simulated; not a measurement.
{"formula": "MgSnF4", "space_group": "Cmc2_1", "property": "Bader charges", "method": {"name": "r²SCAN, with Bader's analysis of the density", "program": "our DFT code", "known_error": "In our tests on over 100 crystals, our DFT code's and VASP's mean charges of an element differed by 0.01 e in the median, and by about 0.3 e at most, in perchlorates, where our DFT code's match a calculation with all the electrons."}, "notes": ["Sites are numbered by element in the order of the structure's list, and are given only where an element's atoms differ by 0.05 e or more.", "A Bader charge is not an oxidation state: in a salt it's usually smaller, and in an alloy it also counts how the atoms share the space.", "Our own script averages the atoms' charges, and gives any maximum of the density on a bond between two like atoms of a non-metal or metalloid to those atoms.", "The values leave out spin–orbit coupling.", "The remaining notes are on the crystal's structure and ground state.", "The gap of a halide in r²SCAN is typically 25 to 35% too narrow, by our tests."], "caution": "The crystal's structure or ground state is in some doubt; see the notes after the results.", "structure": {"cell": {"a": 4.115, "b": 14.284, "c": 5.696}, "sites": [["Mg", "4a", 0, 0.0886, 0], ["Sn", "4a", 0, 0.3443, 0.0614], ["F", "4a", 0, 0.0132, 0.2747], ["F", "4a", 0, 0.1759, 0.7204], ["F", "4a", 0, 0.2059, 0.1893], ["F", "4a", 0, 0.3949, 0.4348]], "relaxed_in": "r²SCAN", "starting_structure": "a calculated one from the Alexandria database"}, "values": {"mean_charges_e": {"Mg": 1.8, "Sn": 1.63, "F": -0.86}, "charges_of_unlike_sites_e": {"F1": -0.9, "F2": -0.83, "F3": -0.83, "F4": -0.86}, "mean_basin_volumes_Å3": {"Mg": 4.6, "Sn": 21.4, "F": 14.4}}, "ground_state": {"method": "r²SCAN", "program": "our DFT code", "energy_above_hull_meV_per_atom": 34, "magnetic_order": "none"}, "notes_on_the_results": {"notes": ["The remaining notes are on the crystal's structure and ground state.", "Another structure of this formula, one from Alexandria in space group P-1, lies 6 meV per atom below the crystal."]}, "run_times": {"this_property": ["Our DFT code, r²SCAN single point with Bader charges (12 atoms, 216 k-points): 20 s on 4 vCPUs (AMD EPYC)."]}}